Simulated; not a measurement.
{"formula": "Na2Al2Sb3", "space_group": "P2_1/c", "property": "relaxed structure and formation energy", "method": {"name": "r²SCAN+rVV10", "program": "dft"}, "notes": ["A learned potential took the relaxation's first steps, and DFT finished it. No distortion of lower symmetry was looked for, except any that an order of spins or orbitals brings, so the crystal may be unstable against one.", "The values with spin–orbit coupling rest on a further run, with no atom moved. All the others leave it out.", "The hull is built from a list of measured and predicted phases of these elements, in the same method. Most of those were relaxed by a learned potential and then loosely by DFT, which in a few left the potential's cell as it was.", "A label such as Na1 counts that element's sites, in the structure's order.", "The formation energy is relative to bcc Na, fcc Al and rhombohedral Sb.", "Our list of phases has no other structure of this formula, so none was compared.", "Without spin–orbit coupling, a narrow gap in r²SCAN+rVV10 of a compound of Sb, Te, Hg or Tl can be too wide as well as too narrow.", "With spin–orbit coupling a gap in r²SCAN+rVV10 is usually too narrow, so it needn't be nearer the real one than the gap without."], "caution": "Some of these results are doubtful; see the notes after them.", "structure": {"cell": {"a": 14.086, "b": 7.217, "c": 15.299, "beta": 90.36}, "sites": [["Na", "4e", 0.061, 0.059, 0.0994], ["Na", "4e", 0.1489, 0.5636, 0.0214], ["Na", "4e", 0.3646, 0.0464, 0.0121], ["Na", "4e", 0.4202, 0.5385, 0.1135], ["Al", "4e", 0.092, 0.7289, 0.262], ["Al", "4e", 0.1872, 0.2119, 0.3393], ["Al", "4e", 0.3115, 0.735, 0.3324], ["Al", "4e", 0.4056, 0.2093, 0.2715], ["Sb", "4e", 0.0214, 0.0266, 0.3436], ["Sb", "4e", 0.1621, 0.549, 0.4051], ["Sb", "4e", 0.2464, 0.227, 0.1732], ["Sb", "4e", 0.2501, 0.6744, 0.6693], ["Sb", "4e", 0.3428, 0.0476, 0.4194], ["Sb", "4e", 0.4714, 0.5326, 0.3321]], "relaxed_in": "r²SCAN+rVV10", "before_relaxation": {"source": "a measured one from the Crystallography Open Database", "space_group": "P2_1/c", "cell": {"a": 14.1, "b": 7.22, "c": 15.44, "beta": 90.3}, "sites": [["Na", "4e", 0.0612, 0.0683, 0.0963], ["Na", "4e", 0.1492, 0.5675, 0.0218], ["Na", "4e", 0.3642, 0.0442, 0.0123], ["Na", "4e", 0.4211, 0.5421, 0.1104], ["Al", "4e", 0.0911, 0.7287, 0.2618], ["Al", "4e", 0.1861, 0.2106, 0.3381], ["Al", "4e", 0.3124, 0.7329, 0.331], ["Al", "4e", 0.4058, 0.2068, 0.2714], ["Sb", "4e", 0.021, 0.0272, 0.3428], ["Sb", "4e", 0.1623, 0.5494, 0.4025], ["Sb", "4e", 0.2464, 0.2271, 0.1742], ["Sb", "4e", 0.2497, 0.6734, 0.6704], ["Sb", "4e", 0.3414, 0.0476, 0.417], ["Sb", "4e", 0.4713, 0.5309, 0.3311]]}}, "values": {"formation_energy_eV_per_atom": -0.387, "energy_above_hull_meV_per_atom": 1, "cohesive_energy_eV_per_atom": 2.98, "band_gap_eV": 0.96, "gap_is_direct": false, "least_direct_gap_eV": 1.03, "density_g_per_cm3": 3.97, "volume_Å3_per_atom": 27.77, "magnetic_order": "none", "formation_energy_with_spin_orbit_eV_per_atom": -0.386, "band_gap_with_spin_orbit_eV": 0.83, "least_direct_gap_with_spin_orbit_eV": 0.96, "dimensions_of_bonding": 3, "is_polar": false, "nearest_neighbours_Å": {"Al–Sb": 2.65, "Na–Sb": 3.09}, "neighbours": {"Na1": "6 Sb at 3.09 to 3.79 Å, 2 Al at 3.27 and 3.47 Å and 3 Na (1 at 3.59, 1 at 3.97 and 1 at 4.03 Å) [1 more Sb at 4.11 Å]", "Na2": "6 Sb at 3.19 to 3.63 Å, 1 Al at 3.47 Å and 3 Na (1 at 3.97, 1 at 4.03 and 1 at 4.07 Å) [2 more Al at 3.96 to 3.98 Å]", "Na3": "6 Sb at 3.20 to 3.35 Å, 1 Al at 3.50 Å and 3 Na (1 at 3.89, 1 at 3.95 and 1 at 4.06 Å) [2 more Al at 4.02 to 4.12 Å]", "Na4": "5 Sb at 3.22 to 3.45 Å, 2 Al at 3.25 and 3.40 Å and 4 Na at 3.95 to 4.19 Å [1 more Al at 3.95 Å]", "Al1 and Al4": "4 Sb at 2.67 to 2.74 Å, 1 Al at 3.25 to 3.27 Å and 2 Na at 3.25 to 3.47 Å", "Al2 and Al3": "4 Sb at 2.65 to 2.77 Å, 1 Al at 3.25 to 3.27 Å and 1 Na at 3.47 to 3.50 Å", "Sb1 and Sb6": "3 Al at 2.67 to 2.70 Å and 3 Na at 3.19 to 3.67 Å [more Na from 3.79 Å]", "Sb2 and Sb5": "3 Al at 2.65 to 2.77 Å and 4 Na at 3.14 to 3.39 Å", "Sb3 and Sb4": "2 Al at 2.68 to 2.74 Å, 1 Sb at 2.90 Å and 4 Na at 3.09 to 3.63 Å"}, "lowest_mixture_of_other_formulas": [{"formula": "Na7Al2Sb5", "space_group": "P2_1/m", "share_of_atoms": 0.571, "formation_energy_eV_per_atom": -0.508, "structure_is_from": "the Materials Project"}, {"formula": "AlSb", "space_group": "F-43m", "share_of_atoms": 0.408, "formation_energy_eV_per_atom": -0.238, "structure_is_from": "the Materials Project"}, {"formula": "Sb", "share_of_atoms": 0.02}], "energy_above_that_mixture_meV_per_atom": 1}, "measured": ["Measured at 293 K: a = 14.100 Å, b = 7.220 Å, c = 15.440 Å and β = 90.30° (Revue de Chimie Minerale 21, 282, 1984; COD 1518052). The relaxed volume is 1.1% smaller. In the measured cell, the relaxed fractional coordinates put every atom within 0.09 Å of its measured place.", "Measured: volume 28.07 Å³/atom (293 K, diffraction)."], "notes_on_the_results": {"notes": ["The relaxed crystal is itself among the listed phases, one from the Materials Project, and the Materials Project or the COD lists a sample in its space group.", "No moments survive from a start with parallel spins.", "The band gap is indirect, from Γ to the zone-boundary point k = (0, 0.5, 0). The least direct gap lies at a point near k = (0, 0.48, 0). Here k is in the reciprocal axes of the conventional cell.", "Its band edges weren't searched for again with spin–orbit coupling, so its gap with that may be too wide."], "on_the_method": {"known_error": "On compounds with a large volume per atom in our tests, it missed measured formation enthalpies by 0.06 eV per atom and volumes by 1.7% on average. Its competing phases and elements may have used any of our builds. Put on one zero, their energies agreed within 0.13 meV per atom in nine of ten, but about one magnetic run in fifty ended in another state."}}, "run_times": {"relaxation_and_ground_state": ["The learned potential PET-MAD, first guess at the structure, which DFT may not use (56 atoms): 11 s on 4 vCPUs (AMD EPYC).", "r²SCAN+rVV10 single point, 3 runs (56 atoms): from 13 s (8 k-points) to 57 s (8 k-points, spin-polarised) on 16 vCPUs (AMD EPYC), summing to 2.0 min.", "r²SCAN+rVV10 relaxation (56 atoms, 12 k-points, 6 steps): 40 s on 16 vCPUs (AMD EPYC).", "r²SCAN+rVV10 single point with band energies, 3 runs (56 atoms, 18 k-points): from 20 s (bands at 9 k-points) to 66 s (bands at 42 k-points) on 16 vCPUs, summing to 1.9 min.", "r²SCAN+rVV10+SOC single point with band energies (56 atoms, 8 k-points, bands at 10 k-points): 2.5 min on 16 vCPUs (Intel Xeon).", "Together these used 1.9 vCPU-hours."]}}